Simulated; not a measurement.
{"formula": "La2Sc2Si2O", "space_group": "I4/mmm", "property": "optical response and colour of a metal", "method": {"name": "r²SCAN", "program": "dft", "known_error": "In our tests on 21 metals, its reflectance near 633 nm missed the measured one by 4 percentage points in the median, but by 19 to 28 in copper, TiN and AuAl₂, and in an earlier test by 38 in VN."}, "notes": ["The spectrum is that of independent particles, without local fields or spin–orbit coupling. The free electrons' damping isn't calculated, but taken as 0.1 eV. The transitions between bands are smeared by 0.1 eV, and their lifetimes, which would smooth peaks and dips, are left out.", "A reflectance is a flat surface's at normal incidence, and the colour is that of its mirror reflection in daylight. They and ε are means over polarisations. The film is free-standing and has that mean ε, and the sunlight is AM1.5G. The sphere is far smaller than the wavelength, and a value for a range is a mean over photon energy. The dip is the lowest clear local minimum from 390 to 750 nm, and its place is only rough.", "These are the figures of the magnetic order that is given, and can change much with that order. The plasma energy and colour can be far off if the moments are false. r²SCAN misplaces the f levels of La, so the transitions from or to them are unreliable.", "The lowest plasmon is taken as the first energy at which ε₁ rises through zero with an ε₂ under 2, or under 5 if that zero is sharp. The strongest peak of energy loss can lie far higher. Over 8 eV ε₁ often grazes zero, so the plasmon can be many eV wide, and another zero could have counted. Its energy hasn't been tested against measurement.", "The remaining notes are on the crystal's structure and ground state.", "r²SCAN can give a metal moments that are too large, or that the real one lacks, and can choose the wrong order."], "structure": {"cell": {"a": 4.316, "c": 16.251}, "sites": [["La", "4e", 0, 0, 0.1736], ["Sc", "4c", 0, 0.5, 0], ["Si", "4e", 0, 0, 0.3803], ["O", "2a", 0, 0, 0]], "relaxed_in": "r²SCAN", "starting_structure": "a calculated one from the Alexandria database"}, "values": {"unscreened_plasma_energy_of_free_electrons_eV": 2.18, "least_unscreened_plasma_energy_over_polarisations_eV": 1.64, "polarisation_of_plasmon_and_onset": "across c", "lowest_plasmon_eV": 13.03, "interband_onset_eV": null, "reflectance_percent": {"450 nm": 41, "550 nm": 42, "633 nm": 46, "650 nm": 47}, "permittivity_at_633_nm": {"ε1": 3.3, "ε2": 15}, "dip_in_reflectance": {"wavelength_nm": 400, "reflectance_percent": 40}, "interband_ε2": {"0.5 eV": 28, "0.75 eV": 16, "1 eV": 16, "1.25 eV": 17, "1.5 eV": 17, "2 eV": 14, "3 eV": 11, "5 eV": 6.9}, "colour_CIELAB": {"L*": 71, "a*": 2, "b*": 2, "C*": 3}, "sunlight_absorbed_by_an_opaque_piece_percent": 55, "daylight_through_a_10_nm_film_percent": 33, "width_of_hyperbolic_range_eV": 0.0, "absorption_of_a_small_sphere_in_water_um2_per_um3": {"400 to 700 nm": 16, "700 to 1350 nm": 5.7}, "mean_interband_ε2_from_800_to_2500_nm": 17}, "ground_state": {"method": "r²SCAN", "program": "dft", "energy_above_hull_meV_per_atom": 0, "magnetic_order": "ferromagnetic"}, "notes_on_the_results": {"notes": ["The free electrons' plasma energy is 2.18 eV (2.4 across c and 1.6 along c). The plasmon is given for light polarised across c, where the crystal conducts best. That polarisation's ε₁ first rises through zero at 0.69 eV, but with an ε₂ of 16 that is too damped to count as a plasmon. The lowest zero that is sharp, or has little loss, is the plasmon at 13.03 eV.", "Up to 8 eV, the mean ε₂ of the transitions between bands has a local peak of 8.3 at 6.3 eV. For light polarised across c, the ε₂ of the transitions between bands is already over 1 at 0.3 eV, the lowest energy that is looked at, so no onset is given. A clear window, in which it stays under 1 just above the plasmon, is looked for only where the plasmon lies under 5 eV.", "At 633 nm, depending on the polarisation, it reflects 49% across c and 40% along c, a contrast of 9 points.", "Between 0.5 and 5 eV, a small sphere of it in water absorbs with its most prominent peak at 4.53 eV, where its cross-section for each volume is 68 μm² per μm³ and ε is −0.81 + 5.7i for the polarisation that absorbs most. The sphere's plasmon needs ε₁ near −3.5 and a small ε₂.", "From 5.28 eV to 6.25 eV, ε₁ is negative for one polarisation and positive for another, and that is the widest of several such stretches. But to count as hyperbolic it has to be larger in size than ε₂ in both, and no such range is 0.05 eV wide. Within that stretch it comes nearest at 5.44 eV, where ε is 0.40 + 6.2i across c and −0.74 + 7.0i along c."]}, "run_times": {"this_property": ["r²SCAN single point with independent-particle optics (7 atoms, 576 k-points, 78 empty bands, spin-polarised): 23 min on 4 vCPUs (AMD EPYC)."]}}